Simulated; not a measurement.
{"formula": "Ca4Rh", "space_group": "I4_1/amd", "property": "optical response and colour of a metal", "method": {"name": "r²SCAN", "program": "dft", "known_error": "In our tests on 21 metals, its reflectance near 633 nm missed the measured one by 4 percentage points in the median, but by 19 to 28 in copper, TiN and AuAl₂, and in an earlier test by 38 in VN."}, "notes": ["The spectrum is that of independent particles, without local fields or spin–orbit coupling. The free electrons' damping isn't calculated, but taken as 0.1 eV. The transitions between bands are smeared by 0.1 eV, and their lifetimes, which would smooth peaks and dips, are left out.", "A reflectance is a flat surface's at normal incidence, and the colour is that of its mirror reflection in daylight. They and ε are means over polarisations. The film is free-standing and has that mean ε, and the sunlight is AM1.5G. The sphere is far smaller than the wavelength, and a value for a range is a mean over photon energy. The dip is the lowest clear local minimum from 390 to 750 nm, and its place is only rough.", "The lowest plasmon is taken as the first energy at which ε₁ rises through zero with an ε₂ under 2, or under 5 if that zero is sharp. The strongest peak of energy loss can lie far higher."], "structure": {"origin_choice": 2, "cell": {"a": 9.059, "c": 8.287}, "sites": [["Ca", "16h", 0, 0.0503, 0.1948], ["Rh", "4a", 0, 0.75, 0.125]], "relaxed_in": "r²SCAN", "starting_structure": "a calculated one, made by putting other elements into a structure from the Materials Project or the Crystallography Open Database and relaxing it with the learned potential PET-OMat"}, "values": {"unscreened_plasma_energy_of_free_electrons_eV": 2.8, "least_unscreened_plasma_energy_over_polarisations_eV": 2.62, "polarisation_of_plasmon_and_onset": "along c", "lowest_plasmon_eV": 6.22, "interband_onset_eV": null, "reflectance_percent": {"450 nm": 48, "550 nm": 50, "633 nm": 59, "650 nm": 61}, "permittivity_at_633_nm": {"ε1": -5.2, "ε2": 6.4}, "dip_in_reflectance": {"wavelength_nm": 490, "reflectance_percent": 44}, "interband_ε2": {"0.5 eV": 61, "0.75 eV": 60, "1 eV": 31, "1.25 eV": 16, "1.5 eV": 10, "2 eV": 6.2, "3 eV": 5.3, "5 eV": 2.4}, "plasmonic_quality_−ε1/ε2_at_633_nm": 0.82, "colour_CIELAB": {"L*": 76, "a*": 5, "b*": 4, "C*": 7}, "sunlight_absorbed_by_an_opaque_piece_percent": 37, "daylight_through_a_10_nm_film_percent": 52, "width_of_hyperbolic_range_eV": 0.0, "absorption_of_a_small_sphere_in_water_um2_per_um3": {"400 to 700 nm": 42, "700 to 1350 nm": 7.3}, "mean_interband_ε2_from_800_to_2500_nm": 35}, "ground_state": {"method": "r²SCAN", "program": "dft", "energy_above_hull_meV_per_atom": 3, "magnetic_order": "none"}, "notes_on_the_results": {"notes": ["The free electrons' plasma energy is 2.80 eV (2.6 across c and 3.1 along c). The plasmon is given for light polarised along c, where the crystal conducts best. That polarisation's ε₁ first rises through zero at 5.65 eV, but with an ε₂ of 2.1 that is too damped to count as a plasmon. With such a loss a zero counts only if its width is under a fifth of its energy, and this one's width is 5.46 eV. The lowest zero that is sharp, or has little loss, is the plasmon at 6.22 eV. By axis, the lowest plasmons are: none under 8 eV (a zero at 0.48 eV is too damped) across c and 6.22 eV (a zero at 5.65 eV is too damped) along c.", "For light polarised along c, the ε₂ of the transitions between bands is already over 1 at 0.3 eV, the lowest energy that is looked at, so no onset is given. A clear window, in which it stays under 1 just above the plasmon, is looked for only where the plasmon lies under 5 eV.", "At 633 nm, by axis, ε is −4.7 + 7.1i across c and −6.3 + 5.0i along c. Depending on the polarisation, it reflects 55% across c and 66% along c, a contrast of 11 points.", "Between 0.5 and 5 eV, a small sphere of it in water absorbs with its most prominent peak at 4.12 eV, where its cross-section for each volume is 98 μm² per μm³ and ε is −1.5 + 3.0i for the polarisation that absorbs most. The sphere's plasmon needs ε₁ near −3.5 and a small ε₂.", "From 0.49 eV to 0.64 eV, ε₁ is negative for one polarisation and positive for another, and that is the widest of several such stretches. But to count as hyperbolic it has to be larger in size than ε₂ in both, and no such range is 0.05 eV wide. Within that stretch it comes nearest at 0.56 eV, where ε is 8.3 + 65i across c and −17 + 76i along c."]}, "run_times": {"this_property": ["r²SCAN single point with independent-particle optics (10 atoms, 192 k-points, 199 bands, k·p interpolation between the k-points): 2.3 min on 4 vCPUs (AMD EPYC)."]}}